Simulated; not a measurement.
{"formula": "Fe(TeO3)F", "space_group": "P2_1/c", "property": "surface energy and band edges", "of": {"face": "(0 1 1)", "termination": "F, with F at 0.09 Å and TeO at 0.97 Å beneath it as cut"}, "method": {"name": "r²SCAN+U (U = 2.5 eV on Fe) on a slab, with HSE06 for the band edges that are marked so", "program": "dft", "known_error": "Magnets with a gap are untested, and on ten faces of other crystals ionisation energies were on average 0.8 eV too low in r²SCAN and 0.4 eV off in HSE06, and up to 1.7 and 1.1 too low. No slab in those tests had a U."}, "notes": ["The slab was started in the crystal's magnetic order, and no other was tried at the face.", "The moments are sizes, for each element's outermost atoms, however deep those lie. Each is within a sphere whose radius is about 0.4 of its atom's shortest bond, so a change in that bond at the face changes the value by that alone.", "The cut isn't flat, but goes round some atoms.", "The cut breaks 5.8 Fe–F (2.06 Å) and 2.9 Fe–O (1.95 Å) bonds per nm², for the two new faces together.", "With a U, the d or f electrons at a face may have several states, and no other was sought.", "The slab is bare and stoichiometric. A learned potential (PET-OMat) chose its cut and starting positions, from which r²SCAN+U relaxed it, with its middle held. A reconstruction may have been missed.", "The values leave out spin–orbit coupling.", "The remaining notes are on the crystal's structure and ground state.", "In our tests on oxides, the gap in r²SCAN with a U missed measured ones by 0.5 eV on average, and was about as often too wide as too narrow.", "r²SCAN+U can choose the wrong magnetic order, or give one to a crystal that really has none."], "caution": "Some of these results are doubtful; see the notes after them.", "structure": {"cell": {"a": 5.114, "b": 5.103, "c": 12.835, "beta": 105.42}, "sites": [["Fe", "4e", 0.1102, 0.2458, 0.072], ["Te", "4e", 0.3219, 0.1921, 0.832], ["O", "4e", 0.0762, 0.0787, 0.7031], ["O", "4e", 0.1221, 0.0651, 0.929], ["O", "4e", 0.4565, 0.11, 0.1569], ["F", "4e", 0.2372, 0.5627, 0.0099]], "relaxed_in": "r²SCAN+U (U = 2.5 eV on Fe)", "starting_structure": "a measured one from the Crystallography Open Database", "slab": {"atoms": 120, "thickness_A": 23.6, "surface_cell": {"a": 5.11, "b": 13.49, "gamma": 82.8}}}, "values": {"surface_energy_J_per_m2": 0.63, "ionisation_energy_eV": 8.1, "electron_affinity_eV": 5.43, "ionisation_energy_hse06_eV": 8.77, "electron_affinity_hse06_eV": 5.13, "gap_at_face_eV": 2.67, "tensile_surface_stress_averaged_over_directions_N_per_m": 0.1, "outer_atoms_move_out_from_slab_middle_A": {"F": 0.15}, "moment_within_spheres_of_topmost_atoms_μB": {"Fe": 3.72}, "their_moment_within_spheres_in_the_crystal_μB": {"Fe": 3.99}}, "ground_state": {"method": "r²SCAN+U", "program": "dft", "energy_above_hull_meV_per_atom": 0, "magnetic_order": "antiferromagnetic"}, "notes_on_the_results": {"notes": ["Relaxing moves F atoms by up to 1.6 Å, so the values are of a face that has rearranged, and may no longer end as it was cut.", "Another cut of this face gives 0.63 J/m²."]}, "run_times": {"this_property": ["The learned potential PET-OMat, first guess at the structure, which DFT may not use (24 atoms): 11 s on 4 vCPUs (Intel Xeon).", "The learned potential PET-OMat, screening and relaxations of candidate slabs, 5 runs: from 52 s (at most 96 atoms, 1 face) to 9.4 min (at most 96 atoms, 12 faces) on 16 vCPUs (AMD EPYC), summing to 20 min.", "r²SCAN+U relaxation in a fixed cell, 10 runs (spin-polarised, cell with vacuum): from 49 s (24 atoms, 16 k-points, 6 steps) to 7.0 min (120 atoms, 8 k-points, 5 steps) on 16 vCPUs (Intel Xeon), summing to 38 min.", "r²SCAN+U single point, 17 runs (spin-polarised): from 18 s (24 atoms, 9 k-points, cell with vacuum) to 5.1 min (120 atoms, 8 k-points, cell with vacuum) on 16 vCPUs, summing to 24 min.", "r²SCAN+U single point (24 atoms, 32 k-points, spin-polarised): 73 s on 4 vCPUs (Intel Xeon).", "r²SCAN+U single point with band energies, 5 runs (spin-polarised, cell with vacuum): from 2.9 min (48 atoms, 16 k-points, bands at 38 k-points) to 17 min (120 atoms, 8 k-points, bands at 22 k-points) on 16 vCPUs (Intel Xeon), summing to 45 min.", "r²SCAN+U single point with band energies (24 atoms, 24 k-points, bands at 1 k-point, spin-polarised): 49 s on 4 vCPUs (Intel Xeon).", "HSE06 single point with band energies (24 atoms, 24 k-points, bands at 2 k-points, spin-polarised): 88 s on 16 vCPUs (AMD EPYC).", "HSE06 single point, 5 runs (spin-polarised, cell with vacuum): from 83 s (24 atoms, 9 k-points) to 6.7 min (72 atoms, 3 k-points) on 16 vCPUs (Intel Xeon), summing to 18 min.", "Together these used 39 vCPU-hours.", "These runs were for 5 cuts of its faces together."]}}